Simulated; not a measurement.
{"formula": "LiVPO4", "space_group": "Cmcm", "property": "refractive index and optical absorption", "method": {"name": "r²SCAN+U by independent particles, moved to HSE06's gap, without excitons, local fields, phonons or spin–orbit coupling", "program": "dft", "known_error": "We have no test on magnets, and in our tests on 54 other crystals with direct gaps over 1.2 eV, it missed the refractive index measured below the gap by 3% on average."}, "notes": ["In a magnet one shift for all transitions is crude, and those within an ion's own shell, which colour many such crystals, are missing.", "The onsets share the error of HSE06's gap. In our tests on seven magnetic oxides of Ti or V, HSE06's gap was 0.9 to 2.2 eV wider than the measured one.", "The remaining notes are on the crystal's structure and ground state.", "In our tests on oxides, the gap in r²SCAN with a U missed measured ones by 0.5 eV on average, and was about as often too wide as too narrow.", "r²SCAN+U can choose the wrong magnetic order, or give one to a crystal that really has none."], "values": {"refractive_index_at_long_wavelengths": 1.73, "electronic_permittivity": 2.99, "refractive_index_at_589_nm": 1.75, "refractive_index_at_589_nm_by_polarisation": {"along a": 1.73, "along b": 1.74, "along c": 1.78}, "birefringence_at_long_wavelengths": 0.046, "birefringence_at_589_nm": 0.051, "abbe_number": 58, "onset_of_direct_absorption_at_1_per_μm_eV": 4.88, "onset_above_band_gap_eV": 0.4, "onset_of_direct_absorption_at_10_per_μm_eV": 5.76, "direct_absorption_at_589_nm_per_μm": 0, "efficiency_of_an_ideal_solar_cell_0.5_μm_thick_by_direct_absorption_percent": 0.0}, "structure": {"cell": {"a": 5.535, "b": 8.382, "c": 6.09}, "sites": [["Li", "4c", 0, 0.336, 0.25], ["V", "4a", 0, 0, 0], ["P", "4c", 0, 0.6469, 0.25], ["O", "8f", 0, 0.2512, 0.5435], ["O", "8g", 0.2231, 0.5317, 0.25]], "relaxed_in": "r²SCAN+U (U = 1 eV on V)", "starting_structure": "a calculated one from the Alexandria database"}, "ground_state": {"method": "r²SCAN+U", "program": "dft", "energy_above_hull_meV_per_atom": 0, "magnetic_order": "antiferromagnetic"}, "notes_on_the_results": {"notes": ["Every transition is moved up by 1.16 eV, which makes the least direct gap 4.52 eV, as in HSE06. The band gap in HSE06 is 4.48 eV, and without phonons nothing is absorbed between the two.", "The transition across r²SCAN+U's least direct gap is forbidden or nearly so: its Kane energy 2|p|²/m is under 0.01 eV. No transition at that point up to 3.0 eV higher has a mean Kane energy of 1 eV.", "Direct absorption that is under 1 per μm, but can still matter in a thick piece, begins at the least direct gap of 4.52 eV.", "Some polarisation reaches 1 per μm at 4.85 eV, and at 5.69 eV all of them do, a spread of 0.85 eV. By axis, it is first reached at 4.85 eV along a, 5.69 eV along b and 5.01 eV along c.", "Up to 12 eV, the mean ε₂, smoothed by 0.1 eV, has peaks of 1.4 at 5.9 eV, 3.5 at 9.7 eV and 4.0 at 10.9 eV."]}, "run_times": {"this_property": ["HSE06 single point with band energies (28 atoms, 24 k-points, bands at 6 k-points, spin-polarised): 22 s on 16 vCPUs (AMD EPYC).", "r²SCAN+U single point with independent-particle optics (28 atoms, 140 k-points, 179 bands, k·p interpolation between the k-points, spin-polarised): 68 s on 16 vCPUs (AMD EPYC).", "r²SCAN+U single point with independent-particle optics (28 atoms, 140 k-points, 1 k-point for the optics, 60 empty bands, spin-polarised): 26 s on 16 vCPUs (AMD EPYC).", "Together these used 31 vCPU-minutes."]}}